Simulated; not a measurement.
{"formula": "CdTe", "space_group": "P6_422", "property": "point defect", "of": {"defect": "Y on Cd's site"}, "method": {"name": "HSE06 supercell at one k-point, with the atoms held where r²SCAN+rVV10 left them after a search in PBEsol, and corrected for its size", "program": "VASP 6.6.1, with our DFT code for the band gap and the permittivities, and pydefect 0.10.1 for the correction"}, "notes": ["Charges from +1 to −1 were calculated, in a supercell of 54 atoms whose images lie 13.0 Å apart. There, at one mean-value k-point, away from Γ, VASP relaxed 13 defect structures with PBEsol, and then, with r²SCAN+rVV10, the best at each charge that the defect held. A relaxation stops, often at its first step in the second functional, once it is predicted to gain under 4 meV more in the first or 8 meV in the second, and that gain is counted. One that runs out of steps may have up to 50 meV left. The size correction (after Kumagai and Oba) uses a static permittivity of 17.2 to 17.9 by axis.", "Only the nearest neighbours are listed, so longer bonds may be left out.", "A shallow level's depth isn't the hybrid's own, since the model takes its mass and permittivity from the study in r²SCAN.", "The remaining notes are on the crystal's structure and ground state.", "A real form can lie above another if it is made at high pressure or temperature. DFT can also misrank two forms, as r²SCAN puts rutile above anatase, and hcp Co above bcc.", "Without spin–orbit coupling, a narrow gap in r²SCAN+rVV10 of a compound of Sb, Te, Hg or Tl can be too wide as well as too narrow."], "caution": "Some of these results are doubtful; see the notes after them.", "structure": {"cell": {"a": 4.526, "c": 10.426}, "sites": [["Cd", "3c", 0.5, 0, 0], ["Te", "3d", 0.5, 0, 0.5]], "relaxed_in": "r²SCAN+rVV10", "starting_structure": "a calculated one from the Materials Project"}, "values": {"host_band_gap_eV": 0.92, "stable_charges": [1, 0], "transition_levels": [{"charges": "+1/0", "above_valence_band_eV": 0.92, "below_conduction_band_eV": 0.0, "kind": "shallow donor"}]}, "ground_state": {"method": "r²SCAN+rVV10", "program": "our DFT code", "energy_above_hull_meV_per_atom": 72, "magnetic_order": "none"}, "notes_on_the_results": {"notes": ["VASP then ran HSE06 on two of the defect's structures and on the perfect cell, with the atoms held. Those are the states that were stable in r²SCAN or might become so, and the hybrid hasn't tested any other charge. The valence-band top is the perfect cell's highest level, moved by r²SCAN's step from its k-point to the true top, and the gap of 0.9 eV is HSE06's by our DFT code. These values leave out spin–orbit coupling, which narrows the ground state's gap by 0.09 eV.", "As the Fermi level rises through the gap, the defect's charge goes from +1 to 0. (+1/0) is shallow: no deeper state of its electron was found, and a hydrogen-like model with a calculated band mass of 0.089 free-electron masses binds it by under 0.01 eV. No negative state was found to be stable in the gap.", "Counting from the valence-band top, the study from r²SCAN+rVV10's energies, in the same gap, has (+1/0) shallow, under 0.01 eV from the conduction-band bottom by a hydrogen-like model.", "At a charge of +1, it has 6 Te at 2.98 to 3.25 Å, where Cd had 4 Te at 2.85 Å, and lies 1.1 Å off the site.", "At a charge of −1 the extra electrons spread widely from each of the search's usual starting structures that settled in PBEsol, whose conduction band lies too low. So four distorted starting structures were relaxed again at a k-point where that band lies 0.36 eV higher. The lowest structure that kept those electrons localised wasn't the best at that charge back at the usual k-point. A DX centre isn't ruled out.", "The remaining notes are on the crystal's structure and ground state.", "The crystal's relaxation began in space group P3_121 with 6 atoms in the primitive cell, and ended within 0.03 Å of the higher symmetry of space group P6_422.", "The crystal lies 72 meV per atom above another structure of this formula, a measured one (COD 9008840) in space group F-43m."], "on_the_method": {"known_error": "Twenty donors' levels were 0.13 eV from measured ones on average, but the eight deeper than 0.1 eV were 0.3 off and the worst 1.2."}}, "run_times": {"this_property": ["Our DFT code, r²SCAN single point, 2 runs (6 atoms): 9 s (75 k-points) and 12 s (243 k-points) on 4 vCPUs (AMD EPYC).", "Our DFT code, r²SCAN single point with band energies, 2 runs (6 atoms, 144 k-points): 11 s (bands at 6 k-points) and 19 s (bands at 70 k-points) on 4 vCPUs (AMD EPYC).", "Our DFT code, HSE06 single point with band energies (6 atoms, 72 k-points, bands at 1 k-point): 45 s on 16 vCPUs (AMD EPYC).", "Our DFT code, r²SCAN single point with band energies (6 atoms, 144 k-points, bands at 4 k-points): 11 s on 4 vCPUs (AMD EPYC).", "Our DFT code, r²SCAN DFPT Γ-point phonons, permittivity and Born charges with their ground state (6 atoms, 144 k-points, further k-points of its own for the field's response): 56 s on 16 vCPUs (AMD EPYC).", "pydefect, finite-size charge corrections, 13 runs: 2 to 3 s each on 4 vCPUs (AMD EPYC), summing to 35 s.", "Its runs, timed or not, include those on the perfect crystal, and the semilocal search for the defect's structures."]}}